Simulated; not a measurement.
{"formula": "V6SnSb", "space_group": "Pm-3", "property": "Bader charges", "method": {"name": "r²SCAN, with Bader's analysis of the density", "program": "our DFT code", "known_error": "In our tests on over 100 crystals, our DFT code's and VASP's mean charges of an element differed by 0.01 e in the median, and by about 0.3 e at most, in perchlorates, where our DFT code's match a calculation with all the electrons."}, "notes": ["A Bader charge is not an oxidation state: in a salt it's usually smaller, and in an alloy it also counts how the atoms share the space.", "Our own script averages the atoms' charges, and gives any maximum of the density on a bond between two like atoms of a non-metal or metalloid to those atoms.", "Electrons between the atoms, as in an electride, count as an atom's unless the density has a maximum there.", "The values leave out spin–orbit coupling."], "structure": {"cell": {"a": 4.92}, "sites": [["V", "6f", 0.2534, 0, 0.5], ["Sn", "1a", 0, 0, 0], ["Sb", "1b", 0.5, 0.5, 0.5]], "relaxed_in": "r²SCAN", "starting_structure": "a calculated one from the Open Quantum Materials Database"}, "values": {"mean_charges_e": {"V": 0.43, "Sn": -1.21, "Sb": -1.36}, "mean_basin_volumes_Å3": {"V": 12.5, "Sn": 21.7, "Sb": 22.6}}, "ground_state": {"method": "r²SCAN", "program": "our DFT code", "energy_above_hull_meV_per_atom": 16, "magnetic_order": "none"}, "run_times": {"this_property": ["Our DFT code, r²SCAN single point with Bader charges (8 atoms, 864 k-points): 20 s on 4 vCPUs (AMD EPYC)."]}}